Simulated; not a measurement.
{"formula": "TiAu6In2", "space_group": "C2/m", "property": "Bader charges", "method": {"name": "r²SCAN, with Bader's analysis of the density", "program": "our DFT code", "known_error": "In our tests on over 100 crystals, our DFT code's and VASP's mean charges of an element differed by 0.01 e in the median, and by about 0.3 e at most, in perchlorates, where our DFT code's match a calculation with all the electrons."}, "notes": ["Sites are numbered by element in the order of the structure's list, and are given only where an element's atoms differ by 0.05 e or more.", "A Bader charge is not an oxidation state: in a salt it's usually smaller, and in an alloy it also counts how the atoms share the space.", "Our own script averages the atoms' charges, and gives any maximum of the density on a bond between two like atoms of a non-metal or metalloid to those atoms.", "Electrons between the atoms, as in an electride, count as an atom's unless the density has a maximum there.", "The values leave out spin–orbit coupling."], "caution": "The crystal's structure or ground state is in some doubt; see the notes after the results.", "structure": {"cell": {"a": 4.982, "b": 15.602, "c": 4.928, "beta": 119.87}, "sites": [["Ti", "2a", 0, 0, 0], ["Au", "4i", 0.3326, 0, 0.6663], ["Au", "8j", 0.1747, 0.3386, 0.8369], ["In", "4h", 0, 0.1637, 0.5]], "relaxed_in": "r²SCAN", "starting_structure": "a calculated one from the Alexandria database"}, "values": {"mean_charges_e": {"Ti": 1.58, "Au": -0.55, "In": 0.88}, "charges_of_unlike_sites_e": {"Au1": -0.67, "Au2": -0.5}, "mean_basin_volumes_Å3": {"Ti": 10.5, "Au": 20.7, "In": 15.8}}, "ground_state": {"method": "r²SCAN", "program": "our DFT code", "energy_above_hull_meV_per_atom": 74, "magnetic_order": "none"}, "notes_on_the_results": {"notes": ["The remaining notes are on the crystal's structure and ground state.", "In the search of magnetic orders, one start in a larger cell ended lower, in a structure of lower symmetry."]}, "run_times": {"this_property": ["Our DFT code, r²SCAN single point with Bader charges (9 atoms, 600 k-points): 26 s on 16 vCPUs (Intel Xeon)."]}}